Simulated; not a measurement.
{"formula": "LaAlO3", "space_group": "P-1", "property": "elastic stiffness", "method": {"name": "r²SCAN, from the stresses under strains of about 1% with the atoms relaxed, at 0 K", "program": "dft", "known_error": "In our tests of r²SCAN on semiconductors and insulators without moments, the bulk modulus was typically 6% from the measured one (167 crystals), and the shear modulus 4%, mostly too high (57)."}, "notes": ["The constants are the independent ones, in Voigt's notation, with x along a and y in the plane of a and b.", "The first three moduli are a polycrystal's, as Hill's means of Reuss's and Voigt's bounds, and they give the sound speeds and the Debye temperature. The hydrostatic bulk modulus is a single crystal's, in the limit of zero pressure. The minimum conductivity is Cahill's estimate of what vibrations alone would carry in the same solid fully disordered, at high temperature, and isn't the crystal's.", "An elastically stable crystal can still have unstable vibrations.", "The remaining notes are on the crystal's structure and ground state.", "The gap in r²SCAN is typically 20 to 30% too narrow, by our tests."], "values": {"bulk_modulus_GPa": 110, "shear_modulus_GPa": 46.2, "young_modulus_GPa": 122, "poisson_ratio": 0.32, "elastically_stable": true, "elastic_constants_GPa": {"C11": 178, "C12": 59.0, "C13": 81.4, "C22": 187, "C23": 79.2, "C33": 223, "C44": 37.7, "C55": 36.6, "C66": 49.4, "C14": 1.0, "C15": 15.3, "C16": -17.3, "C24": 16.0, "C25": 8.3, "C26": -7.8, "C34": 4.6, "C35": 19.2, "C36": 6.2, "C45": 4.0, "C46": 3.7, "C56": -7.6}, "density_g_per_cm3": 5.1, "hydrostatic_bulk_modulus_GPa": 105, "bulk_modulus_bounds_GPa": [105, 114], "shear_modulus_bounds_GPa": [43.1, 49.3], "universal_anisotropy_index": 0.81, "bulk_over_shear_modulus": 2.37, "young_moduli_along_x_y_z_GPa": [135, 146, 159], "linear_compressibilities_along_x_y_z_per_TPa": [3.89, 3.57, 2.06], "longitudinal_sound_speed_km_per_s": 5.79, "transverse_sound_speed_km_per_s": 3.01, "mean_sound_speed_km_per_s": 3.37, "debye_temperature_K": 417, "minimum_lattice_thermal_conductivity_W_per_m_K": 1.1}, "measured": ["Measured on LaAlO3 (R-3c): bulk modulus 195.8 GPa (average of Carpenter et al.'s measured elastic constants).", "Measured on LaAlO3 (rhombohedral perovskite, R-3c): bulk modulus 177 GPa (XRD).", "Measured on LaAlO3 (perovskite, R-3c): density 6.532 g/cm³ (from unit-cell volume).", "Measured on LaAlO3 (pseudocubic perovskite, R-3c): density 6.51 g/cm³ (single crystal, 298 K)."], "structure": {"cell": {"a": 6.81, "b": 6.87, "c": 9.718, "alpha": 70.23, "beta": 82.98, "gamma": 77.92}, "sites": [["La", "2i", 0.0654, 0.4125, 0.3349], ["La", "2i", 0.2401, 0.2462, 0.998], ["La", "2i", 0.4091, 0.7836, 0.3589], ["Al", "2i", 0.0644, 0.0248, 0.6998], ["Al", "2i", 0.2776, 0.7695, 0.9868], ["Al", "2i", 0.4078, 0.6631, 0.7103], ["O", "2i", 0.0502, 0.7236, 0.4052], ["O", "2i", 0.118, 0.5874, 0.0678], ["O", "2i", 0.143, 0.1082, 0.2628], ["O", "2i", 0.149, 0.0092, 0.8676], ["O", "2i", 0.2624, 0.9007, 0.6046], ["O", "2i", 0.2721, 0.4584, 0.7418], ["O", "2i", 0.3939, 0.8444, 0.1077], ["O", "2i", 0.3967, 0.405, 0.4103], ["O", "2i", 0.4754, 0.6904, 0.869]], "relaxed_in": "r²SCAN", "starting_structure": "a calculated one from the Alexandria database"}, "ground_state": {"method": "r²SCAN", "program": "dft", "energy_above_hull_meV_per_atom": 84, "magnetic_order": "none"}, "notes_on_the_results": {"notes": ["The remaining notes are on the crystal's structure and ground state.", "The crystal lies 84 meV per atom above another structure of this formula, a measured one (COD 1521190) in space group R-3c."]}, "run_times": {"this_property": ["r²SCAN relaxation in a fixed cell for the elastic constants, 13 runs (30 atoms, 60 k-points): from 21 s (5 steps) to 94 s (6 steps) on 16 vCPUs, summing to 9.0 min."]}}